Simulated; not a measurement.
{"formula": "CdPtF6", "space_group": "P-31c", "property": "band gap", "method": {"name": "HSE06, without phonons or spin–orbit coupling, but for the values that name the coupling", "program": "dft", "known_error": "We have no test on such crystals, and in our tests on nine compounds of Pd, Pt or Ir without moments, none an oxide, fluoride or chloride, HSE06 missed the measured gap by 0.3 eV on average, either way."}, "notes": ["If this gap lies between the filled and the empty d levels of Pt, excitations within that shell can absorb light far below it.", "HSE06's band edges were sought on its k-mesh, at points where the ground state's bands lie at or near their edges, and where its own levels pointed to a narrower gap. So a place that symmetry doesn't fix is usually taken from those bands, and is only rough.", "The change that spin–orbit coupling makes to the gap is from HSE06 made self-consistent with it.", "Coordinates of k are in the reciprocal axes of the conventional cell."], "values": {"band_gap_eV": 4.43, "gap_type": "indirect, but nearly direct", "valence_top_at": "near k = (0.62, −0.29, 0.07)", "conduction_bottom_at": "M", "least_direct_gap_eV": 4.44, "least_direct_gap_at": "M", "band_gap_with_spin_orbit_eV": 4.2, "gap_type_with_spin_orbit": "indirect", "least_direct_gap_with_spin_orbit_eV": 4.28}, "structure": {"cell": {"a": 5.076, "c": 9.846}, "sites": [["Cd", "2c", "1/3", "2/3", 0.25], ["Pt", "2b", 0, 0, 0], ["F", "12i", 0.0124, 0.3153, 0.6163]], "relaxed_in": "r²SCAN", "starting_structure": "a calculated one from the Alexandria database"}, "ground_state": {"method": "r²SCAN", "program": "dft", "energy_above_hull_meV_per_atom": 0, "band_gap_eV": 2.78, "band_gap_with_spin_orbit_eV": 2.56, "magnetic_order": "none"}, "run_times": {"this_property": ["HSE06 single point with band energies, 2 runs (16 atoms): 17 s (32 k-points, bands at 1 k-point) and 34 s (48 k-points, bands at 3 k-points) on 16 vCPUs (Intel Xeon).", "HSE06+SOC single point with band energies (16 atoms, 32 k-points, bands at 1 k-point): 1.7 min on 32 vCPUs (Intel Xeon).", "Together these used 67 vCPU-minutes."]}}